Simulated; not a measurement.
{"formula": "Y5Ru4In", "space_group": "P4/mmm", "property": "Bader charges", "method": {"name": "r²SCAN, with Bader's analysis of the density", "program": "our DFT code", "known_error": "In our tests on over 100 crystals, our DFT code's and VASP's mean charges of an element differed by 0.01 e in the median, and by about 0.3 e at most, in perchlorates, where our DFT code's match a calculation with all the electrons."}, "notes": ["Sites are numbered by element in the order of the structure's list, and are given only where an element's atoms differ by 0.05 e or more.", "A Bader charge is not an oxidation state: in a salt it's usually smaller, and in an alloy it also counts how the atoms share the space.", "Our own script averages the atoms' charges, and gives any maximum of the density on a bond between two like atoms of a non-metal or metalloid to those atoms.", "Electrons between the atoms, as in an electride, count as an atom's unless the density has a maximum there."], "values": {"mean_charges_e": {"Y": 1.5, "Ru": -1.62, "In": -1.02}, "charges_of_unlike_sites_e": {"Ru1": -1.54, "Ru2": -1.7}, "mean_basin_volumes_Å3": {"Y": 15.1, "Ru": 25.7, "In": 31.8}}, "structure": {"cell": {"a": 3.427, "c": 17.873}, "sites": [["Y", "1a", 0, 0, 0], ["Y", "2g", 0, 0, 0.1877], ["Y", "2g", 0, 0, 0.3741], ["Ru", "2h", 0.5, 0.5, 0.095], ["Ru", "2h", 0.5, 0.5, 0.2859], ["In", "1d", 0.5, 0.5, 0.5]], "relaxed_in": "r²SCAN", "starting_structure": "a calculated one from the Alexandria database"}, "ground_state": {"method": "r²SCAN", "program": "our DFT code", "energy_above_hull_meV_per_atom": 17, "magnetic_order": "none"}, "run_times": {"this_property": ["Our DFT code, r²SCAN single point with Bader charges (10 atoms, 400 k-points): 28 s on 4 vCPUs (AMD EPYC)."]}}